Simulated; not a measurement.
{"formula": "PbSe3", "space_group": "P2_1/m", "property": "Raman spectrum", "method": {"name": "harmonic modes at Γ, from force constants by displacements in r²SCAN+rVV10, and Born charges and Raman tensors by perturbation theory in r²SCAN, with Placzek's formula for a powder's areas at 532 nm and 300 K, off resonance", "program": "The DFT code, with our own scripts for the modes, their symmetries and their areas", "known_error": "In our tests on 40 insulators, half of 110 measured Raman lines were met within 1.4%, and nine in ten within 7%."}, "notes": ["Strongest means of largest area. Widths aren't calculated, and a narrow line may stand taller.", "Only a few kinds of bond are examined in naming a mode's motion, so it may also stretch others.", "The vibrations are calculated without spin–orbit coupling, which can shift them with such heavy atoms.", "The remaining notes are on the crystal's structure and ground state.", "Without spin–orbit coupling, the gap in r²SCAN+rVV10 of a compound of Pb, Bi or Po can be far wider than the real one, as it is in PbTe and Bi₂Te₃."], "caution": "Some of these results are doubtful; see the notes after them.", "values": {"lines_allowed_by_symmetry": 12, "strongest_line_cm-1": null, "strongest_line_percent_of_area": null, "strongest_line_efficiency_1e-9_per_cm_per_sr": null, "total_efficiency_1e-9_per_cm_per_sr": null, "lines": [{"frequency_cm-1": 36, "symmetry": "Ag", "area_percent_of_strongest": null, "kinetic_energy_and_motion": "Se 98%"}, {"frequency_cm-1": 44, "symmetry": "Bg", "area_percent_of_strongest": null, "kinetic_energy_and_motion": "Pb 76%, Se 24%"}, {"frequency_cm-1": 49, "symmetry": "Ag", "area_percent_of_strongest": null, "kinetic_energy_and_motion": "Pb 77%, Se 23%"}, {"frequency_cm-1": 64, "symmetry": "Ag", "area_percent_of_strongest": null, "kinetic_energy_and_motion": "Pb 93%"}, {"frequency_cm-1": 93, "symmetry": "Ag", "area_percent_of_strongest": null, "kinetic_energy_and_motion": "Se 95%; stretches Pb–Se"}, {"frequency_cm-1": 106, "symmetry": "Bg", "area_percent_of_strongest": null, "kinetic_energy_and_motion": "Se 99%; turns Se₂ groups"}, {"frequency_cm-1": 114, "symmetry": "Bg", "area_percent_of_strongest": null, "kinetic_energy_and_motion": "Se 78%, Pb 22%; stretches Pb–Se"}, {"frequency_cm-1": 122, "symmetry": "Bg", "area_percent_of_strongest": null, "kinetic_energy_and_motion": "Se 100%; shifts Se₂ groups"}, {"frequency_cm-1": 141, "symmetry": "Ag", "area_percent_of_strongest": null, "kinetic_energy_and_motion": "Se 100%; shifts Se₂ groups"}, {"frequency_cm-1": 145, "symmetry": "Ag", "area_percent_of_strongest": null, "kinetic_energy_and_motion": "Se 77%, Pb 23%; stretches Pb–Se"}, {"frequency_cm-1": 165, "symmetry": "Ag", "area_percent_of_strongest": null, "kinetic_energy_and_motion": "Se 99%"}, {"frequency_cm-1": 365, "symmetry": "Ag", "area_percent_of_strongest": null, "kinetic_energy_and_motion": "Se 100%; stretches Se–Se"}], "optical_modes_by_where_symmetry_allows_them": {"Raman": "8Ag + 4Bg", "infrared": "3Au + 6Bu"}, "mean_electronic_permittivity": 16.71}, "structure": {"cell": {"a": 6.066, "b": 4.195, "c": 9.632, "beta": 105.53}, "sites": [["Pb", "2e", 0.2191, 0.25, 0.4126], ["Se", "2e", 0.6929, 0.25, 0.3772], ["Se", "2e", 0.7371, 0.25, -0.0548], ["Se", "2e", 1.0277, 0.25, 0.8506]], "relaxed_in": "r²SCAN+rVV10", "starting_structure": "a calculated one from the Alexandria database"}, "ground_state": {"method": "r²SCAN+rVV10", "program": "dft", "energy_above_hull_meV_per_atom": 93, "magnetic_order": "none"}, "notes_on_the_results": {"notes": ["In r²SCAN+rVV10 the least direct gap is only 0.36 eV, under our limit of 0.7 eV, below which a response of third order depends strongly on the gap, and may not be converged. So the lines' areas are unsettled, and nothing that rests on them counts as a value.", "Its lines under 50 cm⁻¹ aren't counted among the strongest, in the shares or in the efficiencies. They lie close to the laser's own line, and their areas go nearly as the inverse square of an unsure frequency. As calculated, and in percent of the strongest line above 50 cm⁻¹, those areas are 14 at 36, 3 at 44 and 32 at 49 cm⁻¹.", "By the unsettled areas, the line of largest area above 50 cm⁻¹, at 122 cm⁻¹ and of symmetry Bg, has an efficiency of 660048 × 10⁻⁹ per cm and steradian, and 43% of the area of all the lines above 50 cm⁻¹. Together, they have 1543782 × 10⁻⁹ per cm and steradian.", "In the vibration at 122 cm⁻¹, with the largest move of an atom taken as 0.1 Å, the first-order changes of length include −0.04 to +0.04 Å for Pb–Se (2.86 to 3.32 Å long, and changing most at 3.32).", "For the three strongest lines above 50 cm⁻¹ by the unsettled areas, the sites with at least 15% of the kinetic energy are: Se2 (69%) and Se3 (28%) in the Bg line at 122 cm⁻¹; Se2 (77%) and Se3 (23%) in the Ag line at 141 cm⁻¹; Se3 (71%) and Se2 (27%) in the Bg line at 106 cm⁻¹. An element's sites are numbered in the structure's order.", "With a least direct gap of only 0.36 eV in r²SCAN+rVV10, the Raman strengths are rough, and in our test a gap of 1.2 eV gave ZnO the wrong strongest line. They grow fast as a gap narrows, so any error in the gap shows in them, and a laser of 2.33 eV that is near the real gap, or above it, gives other strengths, by resonance.", "In its harmonic spectrum, by frozen waves, a mode at Γ or on the zone's boundary is too soft, beside the calculation's noise, to be sure of its frequency or that it's real.", "The remaining notes are on the crystal's structure and ground state.", "The crystal's relaxation moved far from the starting structure."]}, "run_times": {"this_property": ["r²SCAN+rVV10 finite-difference Γ-point phonons with their ground state (8 atoms, 168 k-points): 68 s on 16 vCPUs (AMD EPYC).", "r²SCAN DFPT permittivity and Born charges with their ground state (8 atoms, 168 k-points, 1,274-point k-mesh for the density and further k-points of its own for the field's response): 2.2 min on 16 vCPUs (AMD EPYC).", "r²SCAN DFPT Raman tensors and χ⁽²⁾ with their ground state (8 atoms, 72 k-points, 495-point k-mesh for the density and further k-points of its own for the field's response): 84 min on 16 vCPUs (Intel Xeon).", "Together these used 23 vCPU-hours."]}}